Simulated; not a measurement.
{"formula": "Ti", "space_group": "Fm-3m", "property": "magnetic moments under pressure", "method": {"name": "r²SCAN, from cells of slightly less and more volume with the shape and atoms relaxed, at 0 K", "program": "dft", "known_error": "In our tests of r²SCAN on three strongly magnetic metals, the net moment's fall with pressure was within 12% of the measured one in two of them, but three times too small in YFe₂, and in 29 crystals whose d ln m/d ln V was 1 or more, another meta-GGA found no magnetic order in half, and typically differed by a factor of two in the rest."}, "notes": ["The remaining notes are on the crystal's structure and ground state.", "A real form can lie above another if it is made at high pressure or temperature. DFT can also misrank two forms, as r²SCAN puts rutile above anatase, and hcp Co above bcc."], "caution": "The crystal's structure or ground state is in some doubt; see the notes after the results.", "structure": {"cell": {"a": 4.118}, "sites": [["Ti", "4a", 0, 0, 0]], "relaxed_in": "r²SCAN", "starting_structure": "a calculated one from the Open Quantum Materials Database"}, "values": {"log_moment_slope_with_log_volume": 26.4, "hydrostatic_bulk_modulus_GPa": 79.9}, "measured": ["Measured on Ti (P63/mmc): bulk modulus 108 GPa (polycrystal, annealed, commercial purity).", "Measured on Ti (phase not stated): bulk modulus 109 GPa (120 K).", "Measured on Ti (α (hcp), P63/mmc): bulk modulus 105.1 GPa."], "ground_state": {"method": "r²SCAN", "program": "dft", "energy_above_hull_meV_per_atom": 92, "magnetic_order": "antiferromagnetic", "kind_of_order_is_decided_in_this_method": false}, "notes_on_the_results": {"notes": ["With 2% less and more volume (steps of 0.02 in ln V), and the shape and atoms relaxed, in the same magnetic order, the pressure changes by +1.76 and −1.43 GPa, which is a bulk modulus of 79.9 GPa.", "The integral of the spin density's size, which is 0.45 μB per atom, changes by −56.47% when squeezed and by +49.11% when stretched, so d ln m/d ln V is 26.40.", "The remaining notes are on the crystal's structure and ground state.", "The crystal lies 92 meV per atom above another structure of this formula, one from the Materials Project in space group P6/mmm.", "The magnetic order is undecided, since the lowest states are too close to rank with confidence. DFT often gives a metal weak moments that the real one lacks, so this one's may not be real."]}, "run_times": {"this_property": ["r²SCAN relaxation in a fixed cell, 6 runs (2 atoms, 6,912 k-points, spin-polarised, 1 step): 9 to 19 s each on 16 vCPUs (Intel Xeon), summing to 80 s."]}}